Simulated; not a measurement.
{"formula": "Sr3ZnO4", "space_group": "Cmmm", "property": "spin–orbit splittings at the band edges", "method": {"name": "r²SCAN with spin–orbit coupling", "program": "dft", "known_error": "In our tests on 11 semiconductors with no atom heavier than tellurium, r²SCAN's split-off energies were typically 5% under the measured ones (in Carrier and Wei, arXiv:cond-mat/0403409), while its gaps are usually too narrow, and its spin splittings have had only one test against measurement (Sakano et al., arXiv:1205.3005)."}, "notes": ["The bands, and so the gap, were made self-consistent with spin–orbit coupling, with no atom moved.", "The crystal has an inversion, which with time reversal keeps every level twofold, so no band's spins are split.", "The remaining notes are on the crystal's structure and ground state.", "The gap in r²SCAN is typically 20 to 30% too narrow, by our tests."], "values": {"r²SCAN_gap_without_the_coupling_eV": 2.54, "r²SCAN_gap_with_the_coupling_eV": 2.52, "valence_top_at": "Γ", "conduction_bottom_at": "Γ", "valence_spin_splitting_meV": 0, "valence_spin_splitting_coefficient_α_eV_Å": 0, "conduction_spin_splitting_meV": 0, "conduction_spin_splitting_coefficient_α_eV_Å": 0}, "structure": {"cell": {"a": 6.946, "b": 10.49, "c": 3.414}, "sites": [["Sr", "2a", 0, 0, 0], ["Sr", "4f", 0.25, 0.25, 0.5], ["Zn", "2b", 0.5, 0, 0], ["O", "4h", 0.2903, 0, 0.5], ["O", "4i", 0, 0.2312, 0]], "relaxed_in": "r²SCAN", "starting_structure": "a guess, made by putting other elements into a known structure and scaling its cell"}, "ground_state": {"method": "r²SCAN", "program": "dft", "energy_above_hull_meV_per_atom": 192, "magnetic_order": "none"}, "notes_on_the_results": {"notes": ["Without the coupling, neither edge is a threefold level that lies clear of the other bands, so no split-off energy is given."]}, "run_times": {"this_property": ["r²SCAN+SOC single point with band energies (8 atoms, 80 k-points, with a search for the band edges over many further k-points): 7 s on 16 vCPUs (AMD EPYC)."]}}